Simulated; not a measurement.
{"formula": "ReMnIr6", "space_group": "P4/mmm", "property": "plasma frequency and Fermi velocity", "method": {"name": "r²SCAN", "program": "The DFT code and BoltzTraP2 26.3.1", "known_error": "In our tests on 28 metals, its plasma frequencies missed the measured ones by 13% in the median and were mostly too high, most of all in the magnets Fe and FeSn, at 1.7 and 2.6 times the measured."}, "notes": ["BoltzTraP2 interpolated the bands from 598 irreducible k-points. The sums over the Fermi surface are at 300 K, without spin–orbit coupling. The plasma frequency is Drude's, unscreened. All electrons are taken to have one mean free path λ, which isn't calculated. Correlations that make electrons heavier are left out.", "These are the figures of the magnetic order that is given, and can change much with that order.", "The remaining notes are on the crystal's structure and ground state.", "r²SCAN can give a metal moments that are too large, or that the real one lacks, and can choose the wrong order."], "structure": {"cell": {"a": 3.836, "c": 7.696}, "sites": [["Re", "1a", 0, 0, 0], ["Mn", "1b", 0, 0, 0.5], ["Ir", "1c", 0.5, 0.5, 0], ["Ir", "1d", 0.5, 0.5, 0.5], ["Ir", "4i", 0, 0.5, 0.2452]], "relaxed_in": "r²SCAN", "starting_structure": "a calculated one from the Alexandria database"}, "values": {"plasma_frequency_eV": 5.11, "rms_fermi_velocity_1e5_m_per_s": 4.76, "resistivity_times_mean_free_path_1e-16_ohm_m2": 9.75, "lowest_plasma_frequency_eV": 3.13, "highest_plasma_frequency_eV": 5.86, "resistivity_times_mean_free_path_along_best_axis_1e-16_ohm_m2": 7.38, "resistivity_times_mean_free_path_along_worst_axis_1e-16_ohm_m2": 27.4}, "ground_state": {"method": "r²SCAN", "program": "dft", "energy_above_hull_meV_per_atom": 0, "magnetic_order": "antiferromagnetic"}, "notes_on_the_results": {"notes": ["The plasma frequency is 5.86 eV in the ab plane and 3.13 along c, with a root mean square of 5.11. On their own k-mesh, these sums have 0.63 states per eV and atom at the Fermi level.", "The resistivity times λ is 7.38 × 10⁻¹⁶ Ω m² in the ab plane and 27.4 along c, with a harmonic mean of 9.75."]}, "run_times": {"this_property": ["r²SCAN single point with band energies, 3 runs (16 atoms, 392 k-points, spin-polarised): from 1.8 min (bands at 45 k-points) to 9.1 min (bands at 255 k-points) on 4 vCPUs, summing to 13 min.", "r²SCAN single point with band energies, 2 runs (16 atoms, 392 k-points, spin-polarised): 98 s (bands at 299 k-points) and 3.8 min (bands at 320 k-points) on 16 vCPUs (Intel Xeon).", "r²SCAN single point with band energies, 3 runs (16 atoms, 392 k-points, spin-polarised): from 4 s (bands at 299 k-points) to 5 s (bands at 320 k-points) on one H100 GPU, summing to 14 s.", "BoltzTraP2, band interpolation and Boltzmann transport, 4 runs (16 atoms, 36 bands): from 11 s (45 irreducible k-points) to 14 s (598 irreducible k-points) on 4 vCPUs (Intel Xeon), summing to 47 s.", "Together these used 2.4 vCPU-hours and 14 s of an H100."]}}